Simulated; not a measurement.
{"formula": "Nb4AuZnC2", "space_group": "P-6m2", "property": "relaxed structure and formation energy", "method": {"name": "r²SCAN", "program": "dft", "known_error": "On alloys and other crystals with few anions or none in our tests, it missed measured formation enthalpies by 0.05 eV per atom and volumes by 1.5% on average. Its competing phases and elements may have used any of our builds. Put on one zero, their energies agreed within 0.13 meV per atom in nine of ten, but about one magnetic run in fifty ended in another state."}, "notes": ["A learned potential took the relaxation's first steps, and DFT finished it. No distortion of lower symmetry was looked for, except any that an order of spins or orbitals brings, so the crystal may be unstable against one.", "The values with spin–orbit coupling rest on a further run, with no atom moved. All the others leave it out.", "The hull is built from a list of measured and predicted phases of these elements, in the same method. Most of those were relaxed by a learned potential and then loosely by DFT, which in a few left the potential's cell as it was.", "In our tests the cohesive energies of 22 transition metals missed by 0.4 eV per atom on average, and a compound carries its elements' errors in proportion.", "The states at the Fermi level are averaged over about 0.1 eV.", "A label such as Nb1 counts that element's sites, in the structure's order.", "Our list of phases has no other structure of this formula, so none was compared."], "structure": {"cell": {"a": 3.151, "c": 13.733}, "sites": [["Nb", "2g", 0, 0, 0.3395], ["Nb", "2h", "1/3", "2/3", 0.1654], ["Au", "1a", 0, 0, 0], ["Zn", "1d", "1/3", "2/3", 0.5], ["C", "2i", "2/3", "1/3", 0.253]], "relaxed_in": "r²SCAN", "before_relaxation": {"source": "a calculated one from the Open Quantum Materials Database", "space_group": "P-6m2", "cell": {"a": 3.164, "c": 13.869}, "sites": [["Nb", "2g", 0, 0, 0.3391], ["Nb", "2h", "1/3", "2/3", 0.1655], ["Au", "1a", 0, 0, 0], ["Zn", "1d", "1/3", "2/3", 0.5], ["C", "2i", "2/3", "1/3", 0.2528]]}}, "values": {"formation_energy_eV_per_atom": -0.45, "energy_above_hull_meV_per_atom": 52, "cohesive_energy_eV_per_atom": 6.18, "band_gap_eV": 0.0, "states_at_fermi_level_per_eV_per_atom": 0.52, "unenhanced_sommerfeld_coefficient_mJ_per_K2_per_mol_of_atoms": 1.23, "density_g_per_cm3": 9.26, "volume_Å3_per_atom": 14.76, "magnetic_order": "none", "formation_energy_with_spin_orbit_eV_per_atom": -0.457, "band_gap_with_spin_orbit_eV": 0.0, "states_at_fermi_level_with_spin_orbit_per_eV_per_atom": 0.53, "dimensions_of_bonding": 3, "is_polar": false, "nearest_neighbours_Å": {"Nb–C": 2.17, "Nb–Zn": 2.86, "Nb–Au": 2.91}, "neighbours": {"Nb1": "3 C at 2.17 Å, 3 Zn at 2.86 Å and 9 Nb (3 at 3.00 and 6 at 3.15 Å)", "Nb2": "3 C at 2.18 Å, 3 Au at 2.91 Å and 9 Nb (3 at 3.00 and 6 at 3.15 Å)", "Au": "6 Nb at 2.91 Å and 6 Au at 3.15 Å [anticuboctahedron]", "Zn": "6 Nb at 2.86 Å and 6 Zn at 3.15 Å [anticuboctahedron]", "C": "6 Nb (3 at 2.17 and 3 at 2.18 Å) [CNb₆ octahedron]"}, "lowest_mixture_of_other_formulas": [{"formula": "Nb2C", "space_group": "Pnma", "share_of_atoms": 0.75, "formation_energy_eV_per_atom": -0.591, "structure_is_from": "the Materials Project"}, {"formula": "AuZn", "space_group": "P2_13", "share_of_atoms": 0.25, "formation_energy_eV_per_atom": -0.232, "structure_is_by_analogy": true}], "energy_above_that_mixture_meV_per_atom": 52}, "notes_on_the_results": {"notes": ["Through its 3 C, each Nb shares edges with 3 Nb, and corners with 9 Nb (Nb–C–Nb 93 to 180°). That count leaves out Au and Zn.", "The formation energy is relative to bcc Nb, fcc Au, hcp Zn and graphite.", "The AuZn in the mixture lies 10 meV per atom below a measured form, which is in space group Pm-3m (COD 1510322).", "No lower state came from starting with parallel or opposed spins."]}, "run_times": {"relaxation_and_ground_state": ["The learned potential PET-MAD, first guess at the structure, which DFT may not use (8 atoms): 13 s on 4 vCPUs (AMD EPYC).", "r²SCAN single point, 10 runs (8 atoms): from 7 s (363 k-points, light settings) to 17 s (1,024 k-points) on 4 vCPUs (AMD EPYC), summing to 2.0 min.", "r²SCAN single point, 2 runs (16 atoms, 288 k-points, spin-polarised, light settings): 20 to 22 s each on 16 vCPUs (AMD EPYC).", "r²SCAN relaxation (8 atoms, 432 k-points, 5 steps): 17 s on 4 vCPUs (AMD EPYC).", "r²SCAN single point with band energies (8 atoms, 441 k-points, bands at 164 k-points): 22 s on 4 vCPUs (AMD EPYC).", "r²SCAN single point with density of states (8 atoms, 243 k-points, 1,944-point k-mesh for the density of states): 17 s on 4 vCPUs (AMD EPYC).", "r²SCAN+SOC single point with density of states (8 atoms, 243 k-points, 1,944-point k-mesh for the density of states): 19 s on 16 vCPUs (AMD EPYC).", "Together these used 29 vCPU-minutes."]}}